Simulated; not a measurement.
{"formula": "La2O3", "space_group": "R-3", "property": "orbital make-up of the electronic states", "method": {"name": "r²SCAN, with Löwdin's projections of the states", "program": "our DFT code", "known_error": "In our tests on 61 crystals, our DFT code and VASP agreed within 0.05 eV on a centre and 1 point on a share nine times in ten, but another choice of orbitals often changes a share by 10 to 60% of itself, and typically moves a centre by 0.1 eV, or by 0.3 for an early metal's d and 0.7 for a metal's p."}, "notes": ["Our DFT code projects the states on free atoms' orbitals, made orthogonal by Löwdin's method, and our own script averages over energy, so counts and shares are approximate.", "A shell's centre is the mean energy of the middle 80% of its filled states, over all its element's atoms, and its marks are the means around their 10% and 90% points. Its count includes its share of the bonds, so a formally empty shell has one too.", "What a shell has below the lowest energy that is counted, as in the 2s bands of N, O and F, is left out, so its count can be short.", "Energies are from the valence-band top, and states are counted down to −12 eV. A shell may have gaps between its marks, so its centre is a mean and needn't be a level. Weight in a distant band can pull a mark far out, and the centre too.", "The shares of the highest filled and the lowest empty state are means over any states that are degenerate with them. Those within 0.3 eV can differ, since a flatter band nearby can outweigh that state.", "The d shell of La is wide enough to take in part of the neighbours' states, so its weight in the filled states can be too high.", "The f shell of La is empty in the free atom, so its count is mixed in from other states, and its weight in the filled states depends much on the projection.", "r²SCAN puts the empty f levels of La too low, so their share of the lowest empty states can be too high.", "The remaining notes are on the crystal's structure and ground state.", "The gap in r²SCAN is typically 20 to 30% too narrow, by our tests."], "caution": "Some of these results are doubtful; see the notes after them.", "values": {"filled_shells": {"La 5d": {"electrons_per_atom": 1.1, "centre_eV": -1.66, "lower_mark_eV": -2.3, "upper_mark_eV": -0.7}, "La 4f": {"electrons_per_atom": 0.2, "centre_eV": -0.83, "lower_mark_eV": -1.8, "upper_mark_eV": -0.2}, "O 2p": {"electrons_per_atom": 4.8, "centre_eV": -1.15, "lower_mark_eV": -2.2, "upper_mark_eV": -0.3}}, "shares_within_0.3_eV_of_the_valence_band_top_percent": {"O 2p": 87, "La 4f": 4, "La 5d": 3, "the rest": 6}, "shares_within_0.3_eV_of_the_conduction_band_bottom_percent": {"La 5d": 23, "La 4f": 11, "O 2p": 8, "the rest": 58}, "shares_of_the_highest_filled_state_percent": {"O 2p": 90, "La 4f": 3, "La 5d": 1, "the rest": 6}, "shares_of_the_lowest_empty_state_percent": {"La 5d": 20, "La 4f": 8, "O 2p": 6, "the rest": 66}}, "structure": {"cell": {"a": 6.272, "c": 16.626}, "sites": [["La", "3a", 0, 0, 0], ["La", "3b", 0, 0, 0.5], ["La", "6c", 0, 0, 0.2084], ["O", "18f", 0.019, 0.2979, 0.0986]], "relaxed_in": "r²SCAN", "starting_structure": "a calculated one from the Alexandria database"}, "ground_state": {"method": "r²SCAN", "program": "our DFT code", "energy_above_hull_meV_per_atom": 102, "magnetic_order": "none"}, "notes_on_the_results": {"notes": ["The rest of the states lies in shells that aren't named, such as most elements' outer s, or in no orbital, as between the atoms. At the conduction-band bottom it is so large that the named shells are a poor description. Most metals' empty p shells aren't projected on, so their neighbours' counts and shares take in part of that weight.", "The remaining notes are on the crystal's structure and ground state.", "The crystal lies 102 meV per atom above another structure of this formula, one from the Materials Project in space group P-3m1."]}, "run_times": {"this_property": ["Our DFT code, r²SCAN single point with density of states (10 atoms, 5×5×5 k-mesh, 11×11×11 k-mesh for the density of states): 18 s on 16 vCPUs (AMD EPYC)."]}}